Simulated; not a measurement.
{"formula": "Cs2HgSe2", "space_group": "Pbam", "property": "relaxed structure and ground state", "method": {"name": "vdW-DF2", "program": "VASP 6.6.1", "in_general": "The crystal is relaxed with density functional theory in VASP, a plane-wave PAW code, using vdW-DF2, a nonlocal van der Waals functional, with spin. DFT starts from a learned potential's guess (PET-MAD or PET-OMat) where that lies near the starting structure, and from the starting structure too where the guess goes far. A few collinear magnetic orders are tried wherever a moment survives, and the relaxation keeps the starting symmetry unless such an order lowers it. All this is at 0 K, for perfectly ordered crystals, without zero-point energy, spin–orbit coupling or a Hubbard U. VASP gives the energies, forces and stresses, and our own optimiser moves the atoms and the cell, with the stress corrected for the finite cutoff."}, "values": {"volume_Å3_per_atom": 44.75, "density_g_per_cm3": 4.63, "formation_energy_eV_per_atom": -0.915, "band_gap_eV": 1.42, "least_direct_gap_eV": 1.43, "magnetic_order": "none"}, "structure": {"cell": {"a": 8.55, "b": 10.65, "c": 4.915}, "sites": [["Cs", "4g", 0.1109, 0.3325, 0], ["Hg", "2b", 0, 0, 0.5], ["Se", "4h", 0.2277, 0.5955, 0.5]], "relaxed_in": "vdW-DF2", "starting_structure": "a measured one from the Crystallography Open Database", "before_relaxation": {"space_group": "Pbam", "cell": {"a": 8.185, "b": 10.33, "c": 4.711}, "sites": [["Cs", "4g", 0.1078, 0.3331, 0], ["Hg", "2b", 0, 0, 0.5], ["Se", "4h", 0.2302, 0.5944, 0.5]]}}, "measured": ["Measured at 100 K: a = 8.185 Å, b = 10.330 Å and c = 4.711 Å (Donsbach and Dehnen, Inorganic Chemistry Frontiers, 2016; COD 4349600). The relaxed volume is 12.4% larger. In the measured cell, the relaxed fractional coordinates put every atom within 0.03 Å of its measured place."], "notes_on_the_results": {"notes": ["Relaxed Cs₂HgSe₂: space group Pbam, 10 atoms in the primitive cell, 44.75 Å³ per atom, 4.63 g/cm³", "Neighbours: Cs has 6 Se (2 at 3.78, 2 at 3.86 and 2 at 3.87 Å) [distorted CsSe₆ trigonal prism]. Hg has 2 Se at 2.54 Å (180° apart). Se has 1 Hg at 2.54 Å and 6 Cs (2 at 3.78, 2 at 3.86 and 2 at 3.87 Å).", "Formation energy: −0.915 eV per atom, from bcc Cs (space group Im-3m), fcc Hg (space group Fm-3m, not its usual form) and trigonal Se (space group P3_121).", "Magnetism: no moments survive from a start with parallel spins.", "Band gap (vdW-DF2): 1.42 eV, indirect, from a point near k = (0.36, 0, 0) to Γ. At their nearest, the two edges' k-points lie 0.26 Å⁻¹ apart. The least direct gap is 1.43 eV, at Γ. Here k is in the reciprocal axes of the conventional cell."]}, "run_times": {"this_calculation": ["VASP, vdW-DF2 single point (10 atoms, 12 k-points, spin-polarised, light settings): 71 s on 16 vCPUs (AMD EPYC).", "The learned potential PET-OMat, finite-difference Hessian to precondition DFT's relaxation, 2 runs (10 atoms): 6 to 11 s each on 4 vCPUs (AMD EPYC).", "VASP, vdW-DF2 relaxation, 2 runs (10 atoms): 4.2 min (12 k-points, 5 steps) and 5.1 min (54 k-points, 3 steps) on 16 vCPUs (AMD EPYC).", "VASP, vdW-DF2 single point with band energies (10 atoms, 24 k-points, bands at 69 k-points): 3.2 min on 16 vCPUs (AMD EPYC).", "Together these used 3.7 vCPU-hours."]}}